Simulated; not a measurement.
{"title": "Selective deposition: the packing of a layer of acetone on bare W(110)", "series": [{"series": "Selective deposition: a layer of acetone on each surface", "what_changes": "the surface"}, {"series": "Selective deposition: a layer of each inhibitor on bare W(110)", "what_changes": "the inhibitor"}], "layer": "a layer of C₃H₅O from acetone, held by C–W and O–W bonds", "equation": "acetone → C₃H₅O* + ½ H₂", "notation": "A star marks what is bound to the surface.", "method": {"slab": "The slab was cut from the bulk crystal, with 4 atomic layers. The lowest 2 are held at the bulk's places. Its pattern was then repeated in a wider cell. For this record DFT relaxed all but the 42 held atoms of the slab's 84 (W₈₄), in a periodic cell of 12.94 by 12.94 Å at 118° (1.48 nm²) that is 25 Å high.", "dft": "Plane-wave PAW DFT, with a cutoff of 540 eV (around which the plane waves fade out), a 2×2 mesh of k-points shifted from Γ by 0.5 and 0.5 of a step, Gaussian smearing of 0.2 eV and a dipole correction. Each gas is one molecule in a box, at the same cutoff. Structures were converged on r²SCAN+rVV10's own forces, nearly always to 0.04 eV/Å, and to 0.1 unless a doubt says otherwise, by our optimiser, in which a learned potential only chooses the next point. Each energy is then a single point with a search for lower electronic states, magnetic ones included. The values in optB88-vdW, rev-vdW-DF2 and RPBE are such single points on r²SCAN+rVV10's structures, and not those methods' own minima or saddles. RPBE has no dispersion term, so can put a state that dispersion binds, as it does a large adsorbed molecule, far too high.", "form": "Its form is the product of a first reaction on the clean face: scission of one of its C–H bonds. Our rule on r²SCAN+rVV10's rates picked it as the likeliest to last, of the forms that were calculated. The hydrogen that it leaves on the face is taken to go as H₂, with no barrier calculated. The fragment may well go on to lose more, which this layer leaves out.", "search": "Molecules were added one at a time, from 789 starts in all, which the potential PET-MAD (PET-MAD-S 1.6, learned from r²SCAN without spin), with D3(BJ) added, relaxed and ranked. The molecules could change their sites, and evenly spaced starts were tried too. The best were also annealed from 450 K with a second learned potential. At each listed coverage DFT took a few steps from the best few of each search, and relaxed the lowest. A lower packing may exist."}, "known_errors": ["This method's transition states missed our check against measurements: r²SCAN+rVV10 put 18 of 19, mostly of small molecules on silicon and metals, lower against the gas than experiments do, and was off by 0.38 eV on average (76% of their mean size, or 3.7 decades in a rate at 250 °C), and rev-vdW-DF2 by 0.30 eV (59%). A second check judged r²SCAN+rVV10's mean errors by pass marks that we fixed beforehand. Its measurements are mostly of small molecules, and its desorptions mostly of weakly bound ones, near 200 K. The 55 free-energy barriers to desorption from metals were 22% off, mostly too high, which passes, but is no better than guessing one value for all (rev-vdW-DF2 was 30% off, mostly too low, and misses). Without Au and Ag r²SCAN+rVV10's error is 32%, which would miss. The 31 on bare oxides and graphite were 18% off, which passes (rev-vdW-DF2 was 29% off, and misses). The 20 prefactors of desorption were 1.5 decades off, mostly too high, which only just passes, but is no better than guessing one value for all. The 16 free-energy barriers to a first reaction on metals were 26% off, mostly too low, which misses (rev-vdW-DF2 was 26% off, mostly too low, and misses). The 14 free-energy barriers to a layer's decomposition on metals were 51% off, mostly too high, which misses, and is no better than guessing one value for all (rev-vdW-DF2 was 50% off, and misses). The worst was four times too high, in a perfect layer that left its fragments no free site, and 3 more layers gave no value. The 10 chances that a precursor reacts at a collision were 4.2 decades off, too high in 8, which misses, and is no better than guessing one value for all (rev-vdW-DF2 was 4.0 decades off, too high in 8, and misses). About half of those references are our estimates from the dose that saturates a face, whereas the calculation is for its best site. The 12 chances that H₂ or CH₄ reacts at a collision with a metal were 1.6 decades off, too high in 12, which passes (rev-vdW-DF2 was 1.0 decades off, too high in 10, and passes). The 43 full layers' densities were 27% off, which misses. On metals the outcome was right for 42 of 43 molecules that react on heating, and 18 of 27 that leave whole, which misses. Another 5 of its slowest cases hadn't ended. No rate was checked for a precursor of Mo, Ru or Hf, on a native oxide, or for any precursor on a layer.", "Of 30 random early layers that were searched again, twice as hard and from another seed, 28 (nine on conductors) were compared in r²SCAN+rVV10, as the other two had since been given another form. The full layer's count changed in 10 (36%), by one molecule in seven and by two in three, so its density is rough. At the same coverage the mean energy of adding moved by 0.05 eV on average (4% of its mean size), either way. The first molecule's moved by over 0.1 eV in five, and by 0.69 eV (32%) at most.", "Every molecule takes one form, that of the first on the clean face, and counts only if it lies about as close to the face as that. Later reactions, such as further bonds to the face or cross-links, are left out, as are the barriers to adding each molecule. The cell holds a whole number of molecules, so the density comes in steps of 0.67 per nm². A real layer has disorder and gaps that so small a cell can't show.", "Energies are electronic ones, extrapolated to no smearing, with no zero-point, thermal or entropy terms and no spin–orbit coupling. They hold for this slab and coverage, and the slab's size wasn't varied for this case.", "These are calculated steps on ideal slabs, and no forecast of whether or where a film grows, even where the methods agree. A rule that we built on such steps called 22 of 50 published cases of selective deposition rightly (44%), where always saying “no selectivity” gets 25."], "coverages": {"about": "An energy of adding is the equation's, for each molecule that was added since the row before, and is negative where that is favourable. Heights are those of each molecule's top atom above the clean face's four highest heavy atoms. The hidden share and the widest opening (a circle's diameter) are of the molecules' van der Waals spheres, seen from straight above. The spacing is the mean distance to the nearest molecule's foot. Charges are Bader's, for each molecule's largest fragment. All but the energies are r²SCAN+rVV10's.", "in_order": [{"molecules": 0, "per_nm2": 0.0, "dipole_e_Å": 0.07, "work_function_eV": 4.96}, {"molecules": 1, "per_nm2": 0.7, "energy_of_adding_eV": {"r²SCAN+rVV10": -2.08, "rev-vdW-DF2": -1.84, "optB88-vdW": -1.78, "RPBE": -0.63}, "bonds_to_the_face": {"C–W": {"for_each_molecule": 3.0, "mean_Å": 2.33}, "O–W": {"for_each_molecule": 2.0, "mean_Å": 2.14}}, "heights_Å": [4.1], "spacing_Å": 12.9, "hidden_share": 0.17, "widest_opening_Å": 9.3, "charge_e": -1.16, "dipole_e_Å": 0.42, "work_function_eV": 4.53}, {"molecules": 2, "per_nm2": 1.3, "bonds_to_the_face": {"C–W": {"for_each_molecule": 4.0, "mean_Å": 2.4}, "O–W": {"for_each_molecule": 2.0, "mean_Å": 2.14}}, "heights_Å": [4.1, 4.1], "spacing_Å": 5.3, "hidden_share": 0.33, "widest_opening_Å": 7.3, "charge_e": -1.17, "dipole_e_Å": 0.74, "work_function_eV": 4.13}, {"molecules": 3, "per_nm2": 2.0, "bonds_to_the_face": {"C–W": {"for_each_molecule": 3.3, "mean_Å": 2.36}, "O–W": {"for_each_molecule": 2.0, "mean_Å": 2.15}}, "heights_Å": [4.1, 4.1, 4.1], "spacing_Å": 5.2, "hidden_share": 0.49, "widest_opening_Å": 6.6, "charge_e": -1.19, "dipole_e_Å": 0.96, "work_function_eV": 3.87}, {"molecules": 4, "per_nm2": 2.7, "bonds_to_the_face": {"C–W": {"for_each_molecule": 3.0, "mean_Å": 2.33}, "O–W": {"for_each_molecule": 2.0, "mean_Å": 2.15}}, "heights_Å": [4.1, 4.1, 4.1, 4.1], "spacing_Å": 5.2, "hidden_share": 0.65, "widest_opening_Å": 3.1, "charge_e": -1.19, "dipole_e_Å": 1.13, "work_function_eV": 3.67}, {"molecules": 6, "per_nm2": 4.0, "bonds_to_the_face": {"C–W": {"for_each_molecule": 3.7, "mean_Å": 2.38}, "O–W": {"for_each_molecule": 2.2, "mean_Å": 2.16}}, "heights_Å": [4.1, 4.1, 4.1, 4.2, 4.2, 4.2], "spacing_Å": 4.1, "hidden_share": 0.85, "widest_opening_Å": 3.5, "charge_e": -1.22, "dipole_e_Å": 1.41, "work_function_eV": 3.33}, {"molecules": 7, "per_nm2": 4.7, "is": "the full layer", "bonds_to_the_face": {"C–W": {"for_each_molecule": 3.1, "mean_Å": 2.38}, "O–W": {"for_each_molecule": 2.0, "mean_Å": 2.15}}, "heights_Å": [4.1, 4.1, 4.1, 4.2, 4.2, 4.2, 5.3], "spacing_Å": 4.1, "hidden_share": 0.95, "widest_opening_Å": 1.5, "charge_e": -1.12, "dipole_e_Å": 1.42, "work_function_eV": 3.32}, {"molecules": 8, "per_nm2": 5.4, "is": "one more than the full layer", "bonds_to_the_face": {"C–W": {"for_each_molecule": 2.5, "mean_Å": 2.36}, "O–W": {"for_each_molecule": 1.8, "mean_Å": 2.13}}, "heights_Å": [4.1, 4.1, 4.1, 4.2, 4.2, 4.8, 5.0, 5.3], "spacing_Å": 3.7, "hidden_share": 0.98, "widest_opening_Å": 0.7, "charge_e": -1.01, "dipole_e_Å": 1.58, "work_function_eV": 3.12}]}, "full_layer": {"criterion": "By our own criterion the layer is full once further molecules would each gain over 1.9 eV less than the first, on average. That is, roughly and within bounds of our own, how much more weakly a molecule could bind and still be taken up and stay at 200 °C.", "molecules": 7, "per_nm2": 4.7, "count_by_each_method_among_the_listed_coverages": {"r²SCAN+rVV10": 7, "rev-vdW-DF2": 7, "optB88-vdW": 7, "RPBE": 7}}, "values": [{"quantity": "the energy of adding the first molecule", "eV": {"r²SCAN+rVV10": -2.08, "rev-vdW-DF2": -1.84, "optB88-vdW": -1.78, "RPBE": -0.63}, "agreement": "The slab's 3 methods with dispersion agree on the sign, and span 0.30 eV, or 14% of r²SCAN+rVV10's value. RPBE, without dispersion, has the same sign as r²SCAN+rVV10."}, {"quantity": "the mean energy of adding a molecule, up to the full layer", "eV": {"r²SCAN+rVV10": -1.7, "rev-vdW-DF2": -1.5, "optB88-vdW": -1.48, "RPBE": -0.12}, "agreement": "The slab's 3 methods with dispersion agree on the sign, and span 0.22 eV, or 13% of r²SCAN+rVV10's value. RPBE, without dispersion, has the same sign as r²SCAN+rVV10."}], "notes": ["On a 3×3 mesh of k-points, r²SCAN+rVV10 moves the first molecule's energy by -0.06 eV (3%).", "On a 3×3 mesh of k-points, r²SCAN+rVV10 moves the full layer's mean energy by +0.00 eV (0%)."], "structure": {"about": "The full layer as r²SCAN+rVV10 relaxed it, in Å, without the hydrogens on carbon. The vacuum lies along +z.", "cell_in_the_plane": [[12.94, 0.0], [-5.99, 11.47]], "molecules": ["C 3.15 9.91 14.50; C 3.77 11.19 14.76; C 4.45 11.37 16.09; O 3.07 12.34 14.37", "C 8.48 6.89 14.50; C 7.72 5.68 14.77; C 7.00 5.43 16.04; O 8.34 4.57 14.11", "C 0.15 13.87 14.57; C -0.43 12.52 14.66; C -1.22 12.22 15.90; O 0.44 11.47 14.34", "C -5.63 10.33 14.56; C -4.73 11.50 14.61; C -4.80 12.44 15.78; O -3.39 11.19 14.30", "C 3.30 6.80 14.56; C 2.75 5.45 14.67; C 1.90 5.13 15.87; O 3.61 4.40 14.33", "C 0.37 8.82 16.92; C -0.66 8.55 16.11; C -2.09 8.59 16.55; O -0.48 8.20 14.84", "C 11.40 4.75 14.56; C 10.84 3.41 14.75; C 10.05 3.19 16.01; O 11.64 2.33 14.38"], "atoms_of_the_face_that_they_are_bonded_to": "W 2.36 3.78 12.71; W 2.14 6.54 12.63; W -0.56 8.19 12.93; W -0.66 10.89 12.67; W 5.04 2.12 12.61; W 4.82 4.92 12.60; W 4.64 7.61 12.67; W 1.96 9.24 12.59; W 7.78 0.58 12.66; W 7.45 3.27 12.68; W 7.26 6.06 12.72; W 4.45 10.33 12.66; W 10.25 1.66 12.80; W 10.06 4.34 12.75; W -3.10 7.23 12.61; W 7.10 8.79 12.68; W 0.06 -0.05 12.61; W -0.15 2.75 12.60; W -0.41 5.48 12.64; W -3.23 9.85 12.60; W 2.53 1.09 12.69"}, "run_times": ["search for a layer's packing with the learned potential PET-MAD and D3(BJ), 11 runs (93 to 183 atoms): 182 to 824 s each on 32 vCPUs (AMD EPYC, Intel Xeon).", "r²SCAN+rVV10 relaxation, with the learned potential PET-MAD choosing the steps, 6 runs (84 to 165 atoms): 116 to 1,438 s each on 16 vCPUs (AMD EPYC, Intel Xeon).", "r²SCAN+rVV10 single point, with a search for lower electronic states, 16 runs (84 to 183 atoms): 789 to 4,011 s each on 16 vCPUs (AMD EPYC, Intel Xeon).", "anneals by molecular dynamics, and relaxations with a learned potential, and not DFT, 10 runs (93 to 183 atoms): 113 to 212 s each on one shared H100.", "r²SCAN+rVV10 start of a relaxation, with the learned potential PET-MAD choosing the steps, 50 runs (93 to 183 atoms): 132 to 1,237 s each on 16 vCPUs (AMD EPYC, Intel Xeon).", "r²SCAN+rVV10 relaxation of a molecule in the DFT code, with the learned potential PET-MAD choosing the steps, 2 runs (2 to 10 atoms): 11 to 42 s each on 8 vCPUs (AMD EPYC, Intel Xeon).", "r²SCAN+rVV10 single point of a molecule in the DFT code, with a search for lower electronic states, 2 runs (2 to 10 atoms): 20 to 46 s each on 8 vCPUs (AMD EPYC, Intel Xeon).", "search for a layer's weakest molecule with the learned potential PET-MAD and D3(BJ), 2 runs (147 to 156 atoms): 76 to 124 s each on 16 vCPUs (AMD EPYC).", "rev-vdW-DF2 single point, with a search for lower electronic states, 8 runs (84 to 156 atoms): 482 to 2,442 s each on 16 vCPUs (AMD EPYC, Intel Xeon).", "optB88-vdW single point, with a search for lower electronic states, 8 runs (84 to 156 atoms): 382 to 1,711 s each on 16 vCPUs (AMD EPYC, Intel Xeon).", "RPBE single point, with a search for lower electronic states, 8 runs (84 to 156 atoms): 356 to 2,385 s each on 16 vCPUs (AMD EPYC, Intel Xeon).", "rev-vdW-DF2 single point of a molecule in the DFT code, with a search for lower electronic states, 2 runs (2 to 10 atoms): 18 to 22 s each on 8 vCPUs (AMD EPYC, Intel Xeon).", "optB88-vdW single point of a molecule in the DFT code, with a search for lower electronic states, 2 runs (2 to 10 atoms): 16 to 22 s each on 8 vCPUs (AMD EPYC, Intel Xeon).", "RPBE single point of a molecule in the DFT code, with a search for lower electronic states, 2 runs (2 to 10 atoms): 9 to 12 s each on 8 vCPUs (AMD EPYC, Intel Xeon).", "r²SCAN+rVV10 single point, with a search for lower electronic states (147 atoms): 1,326 s on 32 vCPUs (Intel Xeon)."]}